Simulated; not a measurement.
{"formula": "PbWO4", "space_group": "I4_1/a", "property": "the elastic constants, and the bulk, shear and Young's moduli", "method": {"name": "small strains, starting from the crystal as relaxed in vdW-DF3-opt2", "program": "VASP 6.6.1", "run_in": "vdW-DF3-opt2", "as_run": ["VASP strained the relaxed crystal, in vdW-DF3-opt2."], "in_general": "The cell is strained slightly along each independent direction, its atoms are relaxed, and the elastic constants are read from the stresses, in the ground state's own method and magnetic order. The moduli are Hill's means for a dense polycrystal at 0 K. They say how a perfect crystal gives at first, and nothing of when it yields or breaks. Our DFT code, VASP or ABINIT gives the forces and stresses, and our own scripts fit the constants to them. Outside our DFT code they also relax the atoms, and they correct VASP's stress for its cutoff."}, "notes": ["VASP strained the relaxed crystal, in vdW-DF3-opt2."], "values": {"bulk_modulus_in_GPa": 74, "shear_modulus_in_GPa": 26, "Young's_modulus_in_GPa": 71}, "structure": {"origin_choice": 2, "cell": {"a": 5.483, "c": 12.041}, "sites": [["Pb", "4a", 0, 0.25, 0.125], ["W", "4b", 0, 0.25, 0.625], ["O", "16f", 0.1434, 0.0175, 0.7078]], "relaxed_in": "vdW-DF3-opt2", "starting_structure": "a measured one from the Crystallography Open Database"}, "notes_on_the_results": {"notes": ["Elastic constants in GPa (atoms relaxed under strains of about 1%, x along a and y in the plane of a and b): C₁₁ = 113, C₁₂ = 70.1, C₁₃ = 52.4, C₃₃ = 94.7, C₄₄ = 25.6, C₆₆ = 41.7, C₁₆ = −12.8.", "A polycrystal, by Hill's mean: bulk modulus 73.6 GPa, shear modulus 26.4 GPa, Young's modulus 70.8 GPa, Poisson's ratio 0.34."]}, "run_times": {"this_calculation": ["The learned potential PET-OMat, finite-difference Hessian to precondition DFT's relaxation, 5 runs (12 atoms): 10 to 13 s each on 4 vCPUs (AMD EPYC), summing to 60 s.", "VASP, vdW-DF3-opt2 relaxation in a fixed cell for the elastic constants, 5 runs (12 atoms, 128 k-points): from 2.0 min (2 steps) to 16 min (6 steps) on 16 vCPUs, summing to 48 min.", "Together these used 13 vCPU-hours."]}}